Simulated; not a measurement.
{"material": "amorphous SiO₂/largely crystalline HfO₂ with an oxide layer of 75% P and 25% Li", "family": "dipole layers between amorphous silica and largely crystalline hafnia", "design": {"dopant": "Li", "codopant": "P", "share": 75}, "added_cations_1e14_per_cm2": {"Li": 1.81, "P": 5.44}, "method": "Learned potentials made this structure. NEP89 quenched the two films, and PET-MAD relaxed them, and then, with every mass set to 25 u, melted the middle of the stack at 5000 K, held it at 3200 K for 4.5 ps, cooled it to 1400 K in 9 ps and then to 100 K, and relaxed it. r²SCAN at 500 eV (PAW, Γ point, dipole correction) then relaxed it for up to 12 steps, towards 0.12 eV/Å. Atoms tagged 0 stayed where the potentials put them, and those tagged 2 moved as one body. The undoped stacks' and crystalline oxides' values were calculated beforehand in the DFT code, with the same PAW files. A threshold shift is the vacuum step of a blank, which is the same stack with a layer of HfO₂, less this stack's. In trials with P alone, no chain of bonds joined the silica to the hafnia in 3 of 16 cells. The shift of such a cell is that of two separate faces with the oxide between them, and not of a bonded gate stack.", "check_against_measurements": "This method missed its check: for six elements, differences between mean shifts were 0.32 V off, where 0.25 was allowed and predicting no change gives 0.44. That supports a large change's direction, and not its size. The other quantities are unchecked. No measured shift was compared for Li. No measured shift was compared for P.", "limits": "There is no silicon channel, gate metal or fixed charge, and the layer was put at the interface by hand. The potentials have no explicit long-range electrostatics. PET-MAD's energies favour large dipoles more than r²SCAN's do, so it probably exaggerates differences between layers. The slab's free faces can set its gap. The melt's height is fixed by an assumed volume for each oxide, which the added thickness mostly repeats.", "note": "This is one small glass. Its step scatters from glass to glass by 0.6 to 1.2 V, depending on the layer, so only the mean of many is a prediction. A state's shares are as the DFT code divides it among the atoms, and another division would give other shares.", "zero_of_the_shifts": "The blank only adds HfO₂ to HfO₂, which should shift nothing, yet its vacuum step lies 0.26 ± 0.05 V from that of the stack with no layer, for an unknown cause. So the zero of these shifts is unsure by about that much, and those from the blank were mostly more negative than the measured ones.", "threshold_shift_of_all_cells_V": {"mean": -0.681, "standard_error": 0.123, "cells": 127, "mean_from_the_stack_with_no_layer": -0.417}, "r2SCAN": {"vacuum_step_hafnia_less_silica_eV": -0.074, "slab_gap_eV": 4.103, "highest_filled_state_shares": {"Si": 0.0, "O": 0.95, "Hf": 0.05, "P": 0.0, "Li": 0.0}, "lowest_empty_state_shares": {"Si": 0.32, "O": 0.68, "Hf": 0.0, "P": 0.0, "Li": 0.0}, "threshold_shift_V": -1.552, "largest_force_left_eV_per_angstrom": 0.283, "dopants": {"Li": {"effective_coordination_number": 2.84, "oxygen_bond_angstrom": 1.862, "share_of_its_oxygens_on_Si": 0.0, "share_of_its_oxygens_on_Hf": 0.5}, "P": {"effective_coordination_number": 3.89, "oxygen_bond_angstrom": 1.533, "share_of_its_oxygens_on_Si": 0.26, "share_of_its_oxygens_on_Hf": 0.57}}, "Si_O_Si_bridges": 45, "oxygens_on_one_Si": 6, "O_O_bonds": 0}, "structure_from_the_learned_potentials": {"cell_angstrom": [10.5, 10.5, 30.0], "elements": "Si Si O O Si O O Si O Si Si Si O O O O Si Si O O O O Si O O O O O Si O Si O O O O O Si O Si O Si O O O O O O O O O Si O Si Si Si Si O Si O O O O O Si Si O O O O O O Si O O O O O O Hf O O O O O Hf O O Hf O Hf O O Hf O O O Hf Hf O Hf Hf O O Hf O O O O Hf Hf O Hf Hf Hf O O O O Hf O O O O O O O Hf O Hf Hf O O Hf O O O O Hf Hf Hf O Hf O O O O O O O O P O O O O P P O O Li O P O O P O P Li", "tags": "100111101110010111010010101001011010100111000111111010001110000100111010112212212112222221111121121222211212222121211112221111112122212121211122111111111111111111111111", "positions_angstrom": [[8.074, 5.563, 14.108], [10.06, 7.42, 6.527], [2.42, 7.739, 7.666], [4.564, 6.945, 12.183], [8.14, 2.399, 14.506], [0.575, 3.493, 9.598], [6.169, 5.436, 10.779], [6.4, 3.985, 7.074], [6.1, 0.129, 11.14], [3.298, 2.541, 11.136], [8.554, 2.298, 11.548], [7.18, 6.887, 6.221], [9.618, 8.591, 7.579], [2.479, 1.223, 10.582], [2.889, 2.609, 8.59], [3.753, 8.097, 9.977], [0.698, 3.768, 11.18], [7.425, 4.722, 9.938], [6.654, 5.325, 6.131], [0.51, 5.345, 11.369], [2.307, 5.9, 5.87], [6.117, 7.909, 5.49], [5.575, 5.697, 12.3], [0.992, 3.598, 7.064], [4.121, 3.71, 10.26], [8.722, 7.001, 5.662], [9.977, 7.746, 11.277], [6.251, 1.048, 8.638], [8.091, 9.01, 7.944], [3.592, 5.664, 14.822], [3.432, 8.661, 8.516], [2.119, 3.405, 11.807], [1.752, 8.666, 20.433], [0.709, 1.144, 8.511], [7.618, 3.432, 10.895], [4.889, 4.062, 7.643], [9.643, 6.185, 11.451], [2.571, 5.163, 8.344], [4.986, 8.916, 6.116], [2.066, 7.843, 11.92], [1.703, 0.294, 9.511], [0.891, 9.699, 10.373], [0.806, 8.001, 5.623], [0.138, 6.085, 7.288], [6.625, 2.439, 6.493], [4.364, 1.812, 12.1], [8.415, 1.112, 10.466], [9.146, 5.906, 12.966], [10.031, 2.864, 11.851], [8.666, 5.732, 10.232], [3.627, 8.093, 11.581], [2.778, 10.134, 8.509], [0.728, 8.689, 11.616], [1.266, 2.675, 8.399], [3.678, 4.028, 8.71], [6.469, 0.862, 7.013], [6.686, 6.083, 13.441], [4.964, 0.333, 12.257], [7.984, 3.982, 14.41], [7.447, 4.266, 8.273], [7.717, 10.283, 6.957], [4.834, 8.659, 7.722], [3.55, 8.438, 5.429], [7.09, 0.355, 9.895], [1.484, 5.181, 7.119], [7.299, 7.582, 7.707], [4.795, 4.412, 13.016], [7.716, 9.437, 9.44], [8.051, 1.788, 13.011], [5.354, 0.035, 6.088], [3.988, 9.56, 12.171], [2.321, 7.546, 6.051], [6.519, 2.665, 18.629], [5.048, 4.316, 20.699], [3.605, 4.469, 24.52], [6.05, 7.964, 24.568], [7.622, 0.968, 20.939], [6.37, 6.212, 22.756], [7.487, 0.964, 23.035], [6.795, 9.808, 18.659], [3.649, 6.209, 22.559], [8.538, 5.979, 18.158], [3.076, 6.307, 20.032], [8.904, 9.711, 22.559], [7.488, 4.463, 23.042], [8.858, 7.964, 24.516], [3.604, 0.965, 24.511], [2.239, 7.961, 23.037], [6.045, 0.959, 24.56], [2.485, 8.261, 16.874], [4.918, 8.488, 20.627], [0.453, 0.062, 19.427], [1.84, 5.154, 18.947], [0.203, 5.725, 19.893], [8.852, 0.966, 24.512], [5.04, 0.67, 20.589], [4.06, 2.605, 20.509], [10.152, 6.212, 24.145], [2.444, 1.05, 20.878], [2.239, 4.463, 23.042], [4.904, 9.71, 24.139], [6.369, 2.714, 22.753], [1.124, 9.712, 22.757], [5.608, 8.66, 17.566], [4.067, 4.374, 18.03], [6.049, 4.459, 24.571], [2.485, 6.375, 17.32], [8.898, 2.717, 22.559], [4.901, 6.21, 24.147], [2.235, 0.964, 23.04], [3.648, 2.72, 22.561], [8.932, 6.35, 20.265], [7.49, 7.961, 23.041], [7.999, 2.727, 20.038], [1.12, 6.211, 22.75], [8.623, 6.239, 15.522], [5.597, 0.318, 13.758], [7.441, 7.811, 20.911], [4.496, 5.805, 16.714], [8.856, 4.469, 24.517], [3.652, 9.709, 22.555], [1.118, 2.712, 22.75], [0.894, 8.579, 18.052], [4.363, 7.832, 16.175], [1.308, 3.601, 17.872], [5.344, 6.854, 18.5], [1.182, 2.071, 19.071], [6.215, 9.882, 15.944], [10.151, 9.711, 24.146], [4.882, 6.306, 20.456], [0.8, 7.96, 24.567], [0.795, 0.964, 24.569], [4.901, 2.712, 24.146], [2.242, 3.584, 20.301], [0.799, 4.46, 24.567], [7.885, 4.621, 20.78], [3.608, 7.963, 24.51], [3.498, 9.886, 20.243], [10.15, 2.712, 24.144], [6.627, 9.72, 20.558], [2.957, 3.214, 14.321], [4.951, 2.708, 17.446], [6.375, 9.71, 22.748], [8.898, 6.214, 22.559], [10.238, 10.225, 15.204], [9.744, 8.361, 19.863], [0.368, 9.467, 13.01], [6.567, 5.585, 16.592], [8.953, 0.481, 17.194], [3.682, 9.36, 18.221], [10.025, 0.905, 16.281], [9.521, 2.078, 15.321], [9.809, 2.562, 19.475], [7.521, 7.899, 16.994], [5.0, 3.91, 15.594], [5.777, 0.626, 15.254], [0.557, 9.051, 19.5], [1.58, 8.585, 15.074], [0.878, 1.25, 16.869], [8.511, 9.369, 17.913], [4.564, 1.245, 15.935], [4.0, 4.249, 14.402], [3.578, 1.848, 18.606], [2.014, 0.432, 14.255], [1.038, 9.835, 14.371], [6.896, 1.735, 15.346], [7.812, 6.406, 16.888], [2.326, 1.859, 15.378]]}, "structure_after_r2SCAN": {"cell_angstrom": [10.5, 10.5, 30.0], "elements": "Si Si O O Si O O Si O Si Si Si O O O O Si Si O O O O Si O O O O O Si O Si O O O O O Si O Si O Si O O O O O O O O O Si O Si Si Si Si O Si O O O O O Si Si O O O O O O Si O O O O O O Hf O O O O O Hf O O Hf O Hf O O Hf O O O Hf Hf O Hf Hf O O Hf O O O O Hf Hf O Hf Hf Hf O O O O Hf O O O O O O O Hf O Hf Hf O O Hf O O O O Hf Hf Hf O Hf O O O O O O O O P O O O O P P O O Li O P O O P O P Li", "tags": "100111101110010111010010101001011010100111000111111010001110000100111010112212212112222221111121121222211212222121211112221111112122212121211122111111111111111111111111", "positions_angstrom": [[7.985, 5.799, 14.028], [10.06, 7.42, 6.527], [2.42, 7.739, 7.666], [4.437, 6.948, 12.11], [7.963, 2.663, 14.462], [0.553, 3.499, 9.572], [6.122, 5.539, 10.653], [6.4, 3.985, 7.074], [6.013, 0.065, 11.059], [3.254, 2.551, 11.116], [8.468, 2.389, 11.53], [7.18, 6.887, 6.221], [9.618, 8.591, 7.579], [2.446, 1.218, 10.575], [2.889, 2.609, 8.59], [3.687, 8.132, 9.989], [0.654, 3.8, 11.15], [7.389, 4.779, 9.898], [6.654, 5.325, 6.131], [0.499, 5.386, 11.303], [2.307, 5.9, 5.87], [6.117, 7.909, 5.49], [5.561, 5.81, 12.189], [0.992, 3.598, 7.064], [4.094, 3.731, 10.26], [8.722, 7.001, 5.662], [9.907, 7.77, 11.204], [6.251, 1.048, 8.638], [8.091, 9.01, 7.944], [3.74, 5.866, 14.662], [3.432, 8.661, 8.516], [2.067, 3.409, 11.768], [1.728, 9.098, 20.376], [0.709, 1.144, 8.511], [7.525, 3.49, 10.849], [4.889, 4.062, 7.643], [9.622, 6.206, 11.404], [2.571, 5.163, 8.344], [4.986, 8.916, 6.116], [1.966, 7.936, 11.946], [1.692, 0.29, 9.496], [0.841, 9.692, 10.293], [0.806, 8.001, 5.623], [0.138, 6.085, 7.288], [6.625, 2.439, 6.493], [4.343, 1.833, 12.046], [8.346, 1.146, 10.511], [9.136, 5.912, 12.912], [9.953, 2.94, 11.809], [8.655, 5.744, 10.182], [3.529, 8.144, 11.593], [2.778, 10.134, 8.509], [0.622, 8.74, 11.565], [1.266, 2.675, 8.399], [3.678, 4.028, 8.71], [6.469, 0.862, 7.013], [6.68, 6.35, 13.238], [4.929, 0.349, 12.205], [7.761, 4.243, 14.413], [7.447, 4.266, 8.273], [7.717, 10.283, 6.957], [4.834, 8.659, 7.722], [3.55, 8.438, 5.429], [7.071, 0.35, 9.898], [1.484, 5.181, 7.119], [7.299, 7.582, 7.707], [4.928, 4.479, 12.944], [7.739, 9.453, 9.436], [7.904, 2.004, 12.993], [5.354, 0.035, 6.088], [3.93, 9.591, 12.204], [2.321, 7.546, 6.051], [6.503, 3.11, 18.377], [4.814, 5.03, 20.552], [3.304, 5.244, 24.16], [5.749, 8.738, 24.207], [7.351, 1.702, 20.608], [6.069, 6.986, 22.395], [7.186, 1.739, 22.675], [6.508, 10.483, 18.286], [3.348, 6.983, 22.199], [8.501, 6.258, 17.93], [2.816, 6.744, 19.622], [8.603, 10.486, 22.198], [7.186, 5.238, 22.681], [8.557, 8.739, 24.156], [3.303, 1.739, 24.15], [1.937, 8.736, 22.677], [5.744, 1.734, 24.2], [2.427, 8.481, 16.601], [4.668, 9.223, 19.962], [0.958, 0.26, 18.838], [1.382, 5.769, 18.642], [-0.123, 6.252, 19.824], [8.55, 1.741, 24.152], [4.744, 1.402, 20.291], [3.801, 3.377, 20.137], [9.851, 6.986, 23.784], [2.119, 1.808, 20.557], [1.937, 5.238, 22.681], [4.602, 10.484, 23.779], [6.068, 3.489, 22.393], [0.823, 10.487, 22.397], [5.364, 8.981, 17.583], [4.116, 4.458, 17.973], [5.748, 5.234, 24.211], [2.411, 6.538, 16.956], [8.596, 3.492, 22.199], [4.6, 6.985, 23.787], [1.934, 1.738, 22.68], [3.347, 3.494, 22.2], [8.644, 7.028, 20.024], [7.189, 8.736, 22.681], [7.926, 3.406, 19.802], [0.818, 6.986, 22.39], [8.497, 6.65, 15.349], [5.675, 0.427, 13.63], [7.197, 8.6, 20.536], [4.419, 5.991, 16.674], [8.555, 5.244, 24.157], [3.35, 10.484, 22.194], [0.817, 3.487, 22.39], [0.948, 8.371, 18.052], [4.308, 8.035, 16.088], [0.981, 4.161, 17.548], [5.203, 7.11, 18.355], [1.046, 2.591, 18.685], [6.119, 9.958, 15.795], [9.85, 10.486, 23.786], [4.55, 6.952, 20.28], [0.499, 8.734, 24.207], [0.493, 1.738, 24.208], [4.599, 3.487, 23.786], [1.987, 4.197, 19.848], [0.498, 5.234, 24.207], [7.604, 5.325, 20.481], [3.306, 8.737, 24.149], [3.155, 10.717, 19.739], [9.848, 3.487, 23.784], [6.318, 10.504, 20.2], [2.976, 3.455, 14.185], [4.931, 2.816, 17.257], [6.073, 10.485, 22.387], [8.596, 6.989, 22.198], [10.104, 10.562, 15.018], [9.701, 8.992, 19.659], [0.146, 9.59, 12.875], [6.473, 5.941, 16.4], [9.033, 0.826, 17.119], [3.422, 9.77, 17.793], [9.98, 1.263, 16.089], [9.394, 2.42, 15.192], [9.698, 2.914, 19.27], [7.386, 8.225, 17.035], [5.001, 4.036, 15.527], [5.721, 0.719, 15.139], [0.635, 9.307, 19.271], [1.565, 9.066, 14.871], [0.862, 1.68, 16.531], [8.211, 9.847, 17.694], [4.47, 1.342, 15.729], [4.073, 4.426, 14.302], [3.324, 2.065, 18.336], [1.693, 0.863, 13.793], [0.864, 10.195, 14.12], [6.813, 1.866, 15.319], [7.701, 6.764, 16.744], [2.152, 2.142, 15.071]]}, "run_times": ["melt and quench of 2 cells with the learned potential PET-MAD, 64 runs (168 atoms): 2,181 to 4,657 s each on 4 vCPUs (AMD EPYC, Intel Xeon).", "r²SCAN relaxation, 128 runs (168 atoms): 106 to 568 s each on 16 vCPUs (AMD EPYC, Intel Xeon).", "HSE06 single point, 4 runs (168 atoms): 390 to 736 s each on 16 vCPUs (AMD EPYC, Intel Xeon)."]}